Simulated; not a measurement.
{"formula": "SrSb2F12", "space_group": "C2", "property": "refractive index and optical absorption", "method": {"name": "r²SCAN+rVV10 by independent particles, moved to HSE06's gap, without excitons, local fields, phonons or spin–orbit coupling", "program": "dft", "known_error": "In our tests on 54 crystals with direct gaps over 1.2 eV, it missed the refractive index measured below the gap by 3% on average, while Abbe numbers were about a quarter too high, and absorption near the edge was often only half the measured."}, "notes": ["Local fields would lower the index and the absorption most for light polarised perpendicular to its layers. In our tests on four layered semiconductors, that index less the one within the layers was 0.2 to 0.6 too high, so a large birefringence may be half the real one, and a small one many times too small or of the wrong sign. If p, d or f levels of Sb form a band edge, spin–orbit coupling mixes them, which can brighten a weak or forbidden transition, though not one that parity forbids, and can shrink the spread between polarisations.", "The onsets rest on HSE06's gap, which is too narrow in such halides, and leave out excitons, which lower a real edge and so take back part of that error. In our tests on five, that gap lay from 1.5 eV under the measured edge of absorption to 0.3 above it.", "The remaining notes are on the crystal's structure and ground state.", "The gap of a halide in r²SCAN+rVV10 is typically 25 to 35% too narrow, by our tests."], "caution": "The crystal's structure or ground state is in some doubt; see the notes after the results.", "structure": {"cell": {"a": 5.233, "b": 8.953, "c": 9.704, "beta": 100.85}, "sites": [["Sr", "2a", 0, 0, 0], ["Sb", "4c", 0.0968, 0.6645, 0.2809], ["F", "4c", 0.0723, 0.5156, 0.8521], ["F", "4c", 0.1104, 0.8017, 0.8509], ["F", "4c", 0.1663, 0.1791, 0.8513], ["F", "4c", 0.1815, 0.6529, 0.6251], ["F", "4c", 0.2004, 0.0131, 0.625], ["F", "4c", 0.2334, 0.325, 0.6215]], "relaxed_in": "r²SCAN+rVV10", "starting_structure": "a guess, made by putting other elements into another crystal's structure, and relaxing or resizing it with learned potentials"}, "values": {"refractive_index_at_long_wavelengths": 1.44, "electronic_permittivity": 2.07, "refractive_index_at_589_nm": 1.45, "birefringence_at_long_wavelengths": 0.005, "birefringence_at_589_nm": 0.005, "abbe_number": 86, "onset_of_direct_absorption_at_1_per_μm_eV": 7.45, "onset_above_band_gap_eV": 0.14, "onset_of_direct_absorption_at_10_per_μm_eV": 8.03, "direct_absorption_at_589_nm_per_μm": 0, "efficiency_of_an_ideal_solar_cell_0.5_μm_thick_by_direct_absorption_percent": 0.0}, "ground_state": {"method": "r²SCAN+rVV10", "program": "dft", "energy_above_hull_meV_per_atom": 33, "magnetic_order": "none"}, "notes_on_the_results": {"notes": ["Every transition is moved up by 1.52 eV, which makes the least direct gap 7.39 eV, as in HSE06. The band gap in HSE06 is 7.31 eV, and without phonons nothing is absorbed between the two.", "The transition across r²SCAN+rVV10's least direct gap, at Γ, is weak: its Kane energy 2|p|²/m is 0.80 eV, as a mean over polarisations. That is summed over the 3 transitions within about 0.03 eV of the lowest. The first transition at that point whose mean Kane energy is 1 eV or more lies 0.23 eV higher.", "Some polarisation reaches 1 per μm at 7.42 eV, and at 7.60 eV all of them do, a spread of 0.18 eV. The first polarisation lies along b and the last at 3° from c, 90° apart.", "Up to 14 eV, the mean ε₂, smoothed by 0.1 eV, has peaks of 1.1 at 9.2 eV and 3.4 at 11.9 eV.", "The remaining notes are on the crystal's structure and ground state.", "The crystal's relaxation began in space group P1 with 15 atoms in the primitive cell, and ended within 0.03 Å of the higher symmetry of space group C2.", "The crystal lies 33 meV per atom above another structure of this formula, one built by analogy with a form of AgSb₂F₁₂, in space group P-1."]}, "run_times": {"this_property": ["HSE06 single point with band energies (15 atoms, 32 k-points, bands at 5 k-points): 25 s on 16 vCPUs (AMD EPYC).", "r²SCAN+rVV10 single point with independent-particle optics (15 atoms, 96 k-points, 24-point k-mesh for the optics, 118 bands, k·p interpolation between the k-points): 26 s on 16 vCPUs (AMD EPYC).", "r²SCAN+rVV10 single point with independent-particle optics (15 atoms, 96 k-points, 1 k-point for the optics, 38 empty bands): 22 s on 16 vCPUs (AMD EPYC).", "Together these used 19 vCPU-minutes."]}}